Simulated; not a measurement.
{"formula": "Yb3PbO", "space_group": "Pm-3m", "property": "relaxed structure and formation energy", "method": {"name": "r²SCAN", "program": "our DFT code", "known_error": "On compounds other than oxides and halides in our tests, it missed measured formation enthalpies by 0.06 eV per atom and volumes by 1.6% on average."}, "notes": ["A learned potential took the relaxation's first steps, and DFT finished it. No distortion of lower symmetry was looked for, except any that an order of spins or orbitals brings, so the crystal may be unstable against one.", "The hull is built from a list of measured and predicted phases of these elements, in the same method. Most of those were relaxed by a learned potential and then loosely by DFT, which in a few left the potential's cell as it was.", "Without spin–orbit coupling, which lowers free atoms of Tl, Pb, Bi and Po, the cohesive energy is too high.", "The states at the Fermi level are averaged over about 0.1 eV.", "The formation energy is relative to fcc Yb, fcc Pb and O₂ molecules.", "Our list of phases has no other structure of this formula, so none was compared.", "r²SCAN binds trivalent Yb too weakly, by about 0.6 eV for each Yb atom beyond its usual error, and divalent YbCl₂ by 0.4, in our tests against measurement."], "caution": "Some of these results are doubtful; see the notes after them.", "structure": {"cell": {"a": 4.789}, "sites": [["Yb", "3c", 0, 0.5, 0.5], ["Pb", "1a", 0, 0, 0], ["O", "1b", 0.5, 0.5, 0.5]], "relaxed_in": "r²SCAN", "before_relaxation": {"source": "a measured one from the Crystallography Open Database", "space_group": "Pm-3m", "cell": {"a": 4.859}, "sites": [["Yb", "3c", 0, 0.5, 0.5], ["Pb", "1a", 0, 0, 0], ["O", "1b", 0.5, 0.5, 0.5]]}}, "values": {"formation_energy_eV_per_atom": -1.71, "energy_above_hull_meV_per_atom": 0, "cohesive_energy_eV_per_atom": 4.06, "band_gap_eV": 0.0, "states_at_fermi_level_per_eV_per_atom": 0.29, "unenhanced_sommerfeld_coefficient_mJ_per_K2_per_mol_of_atoms": 0.67, "density_g_per_cm3": 11.22, "volume_Å3_per_atom": 21.97, "magnetic_order": "none", "formation_energy_with_spin_orbit_eV_per_atom": -1.695, "band_gap_with_spin_orbit_eV": 0.0, "states_at_fermi_level_with_spin_orbit_per_eV_per_atom": null, "dimensions_of_bonding": 3, "is_polar": false, "nearest_neighbours_Å": {"Yb–O": 2.39, "Yb–Pb": 3.39}, "neighbours": {"Yb": "2 O at 2.39 Å (180° apart), 8 Yb at 3.39 Å and 4 Pb at 3.39 Å", "Pb": "12 Yb at 3.39 Å [cuboctahedron]", "O": "6 Yb at 2.39 Å [OYb₆ octahedron]"}, "lowest_mixture_of_other_formulas": [{"formula": "Yb2Pb", "space_group": "Pnma", "share_of_atoms": 0.6, "formation_energy_eV_per_atom": -0.639, "structure_is_from": "the Materials Project"}, {"formula": "YbO", "space_group": "Fm-3m", "share_of_atoms": 0.4, "formation_energy_eV_per_atom": -3.176, "structure_is_from": "the Materials Project"}], "energy_above_that_mixture_meV_per_atom": -57}, "measured": ["Measured at an unlisted temperature: a = 4.859 Å (Velden and Jansen, Zeitschrift für anorganische und allgemeine Chemie 630, 234, 2004; COD 1535983). The relaxed volume is 4.3% smaller.", "Measured: volume 22.94 Å³/atom (diffraction)."], "notes_on_the_results": {"notes": ["The values with spin–orbit coupling rest on a further run, with no atom moved. All the others leave it out. In our tests on six compounds, our DFT code and VASP differed by 0.01 eV per atom on average in the coupling's effect on the formation energy. The states vary steeply with energy near the Fermi level, so their average can be far from the density at that level itself.", "The relaxed crystal is itself among the listed phases, one from the Materials Project, and the Materials Project or the COD lists a sample in its space group.", "No lower state came from starting with parallel spins.", "It has no gap, as the valence and conduction bands overlap, by at least 0.34 eV. r²SCAN puts ytterbium's filled 4f states too high, which often closes a gap. In that functional the crystal's electrons nearly fill whole bands, so the real one may well be a semiconductor.", "With spin–orbit coupling it has no gap, as the valence and conduction bands overlap by at least 0.06 eV. Without it there is none, as they overlap by at least 0.34 eV. The two overlaps come from different k-points, so a change in them needn't all be the coupling's."]}, "run_times": {"relaxation_and_ground_state": ["Our DFT code, r²SCAN single point, 5 runs (5 atoms): from 7 s (500 k-points, light settings) to 28 s (500 k-points, spin-polarised, light settings) on 4 vCPUs (AMD EPYC), summing to 65 s.", "Our DFT code, r²SCAN relaxation (5 atoms, 500 k-points, 5 steps): 22 s on 4 vCPUs (AMD EPYC).", "Our DFT code, r²SCAN single point with band energies, 3 runs (5 atoms, 500 k-points): from 7 s (bands at 18 k-points) to 26 s (bands at 249 k-points) on 4 vCPUs (AMD EPYC), summing to 44 s.", "Our DFT code, r²SCAN single point with density of states (5 atoms, 256 k-points, 2,048-point k-mesh for the density of states): 6 s on 4 vCPUs (AMD EPYC).", "Our DFT code, r²SCAN+SOC single point with density of states (5 atoms, 256 k-points, 2,048-point k-mesh for the density of states): 16 s on 16 vCPUs (AMD EPYC).", "Our DFT code, r²SCAN+SOC single point with band energies (5 atoms, 256 k-points, bands at 10 k-points): 25 s on 4 vCPUs (AMD EPYC).", "Together these used 15 vCPU-minutes."]}}